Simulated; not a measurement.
{"series": "Ions by the loss of iPr-fmd from M(iPr-fmd), in the gas", "what_changes": "the central atom, M", "about": "These values are gathered from the members' own records, and the series may have further members that aren't given here. A pair of members is compared in the methods that have both. The methods disagree on it if two put it in opposite orders, each by more than any stated margin, and it's otherwise too close to tell if one is within that margin. Signs are counted likewise. A percentage is null where the mean size is within the margin. Agreement between methods doesn't show that they're right.", "quantities": [{"quantity": "the threshold at 0 K of dissociative attachment, with the electron on what is lost, in eV", "methods_and_checks": ["A threshold is the least energy that an electron has to bring for the parts at rest, with no barrier or resonance calculated, and a negative one means that the step gives out energy. Single points in PySCF, in a triple-zeta basis with diffuse functions (quadruple zeta for CCSD(T)), on ωB97X-D3(BJ) structures, with a shared spin–orbit shift and, unless the value is vertical, zero-point energy. A member may never have been made. Each ion has the lowest form that any start reached. Other isomers weren't searched for, and may lie lower. Thresholds of attachment aren't checked against measurements."], "members": [{"member": "e⁻ + Y(iPr-fmd) → Y + iPr-fmd⁻", "note": "One determinant may give only part of the spin–orbit lowering of the free Y, so thresholds that produce it may be too high.", "ωB97M-V": 2.61, "PBE0-D3(BJ)": 2.63, "r²SCAN-D4": 2.45, "B2GP-PLYP-D3(BJ)": 2.78}, {"member": "e⁻ + La(iPr-fmd) → La + iPr-fmd⁻", "note": "The methods disagree on the spin of La(iPr-fmd): the triplet is lower in r²SCAN-D4, by up to 0.21 eV. The relaxed La(iPr-fmd) is taken as the singlet in every method. In the reference determinant of B2GP-PLYP-D3(BJ), La is a mixture of spins (⟨S²⟩ is 1.29, against 0.75 for a pure doublet), which makes B2GP-PLYP-D3(BJ) less sure. Its own record has more doubts.", "ωB97M-V": 2.54, "PBE0-D3(BJ)": 2.39, "r²SCAN-D4": 2.06, "B2GP-PLYP-D3(BJ)": 2.67}], "agreement": {"margin": 0.05, "all methods": {"on_each_member's_sign": {"agree": 2, "disagree": 0}, "on_each_pair's_order": {"agree": 1, "disagree": 0}}, "PBE0-D3(BJ) against ωB97M-V": {"on_each_member's_sign": {"agree": 2, "disagree": 0}, "on_each_pair's_order": {"agree": 1, "disagree": 0}, "mean_difference": -0.065, "mean_absolute_difference_as_percent_of_the_mean_size": 3.3, "mean_absolute_difference_in_changes_between_members_as_percent_of_their_mean_size": 242.9}, "r²SCAN-D4 against ωB97M-V": {"on_each_member's_sign": {"agree": 2, "disagree": 0}, "on_each_pair's_order": {"agree": 1, "disagree": 0}, "mean_difference": -0.32, "mean_absolute_difference_as_percent_of_the_mean_size": 12.4, "mean_absolute_difference_in_changes_between_members_as_percent_of_their_mean_size": 457.1}, "B2GP-PLYP-D3(BJ) against ωB97M-V": {"on_each_member's_sign": {"agree": 2, "disagree": 0}, "on_each_pair's_order": {"agree": 1, "disagree": 0}, "mean_difference": 0.15, "mean_absolute_difference_as_percent_of_the_mean_size": 5.8, "mean_absolute_difference_in_changes_between_members_as_percent_of_their_mean_size": 57.1}}}, {"quantity": "the threshold at 0 K of dissociative ionisation, in eV", "methods_and_checks": ["A threshold is the least energy that an electron has to bring for the parts at rest, with no barrier or resonance calculated, and a negative one means that the step gives out energy. Single points in PySCF, in a triple-zeta basis with diffuse functions (quadruple zeta for CCSD(T)), on ωB97X-D3(BJ) structures, with a shared spin–orbit shift and, unless the value is vertical, zero-point energy. A member may never have been made. Each ion has the lowest form that any start reached. Other isomers weren't searched for, and may lie lower. The check that follows covers only the members that are marked as within it. On 16 measured thresholds of dissociative ionisation (of halomethanes, three hydrides and three carbonyls), ωB97M-V is off by a mean of 0.25 eV (2.1%), which passes the limit of 3% that was set beforehand, as do its trends."], "members": [{"member": "e⁻ + Y(iPr-fmd) → Y⁺ + iPr-fmd + 2 e⁻", "note": "The methods disagree on the spin of Y⁺: the triplet is lower in PBE0-D3(BJ) and r²SCAN-D4, by up to 0.10 eV. The relaxed Y⁺ is taken as the singlet in every method. In ωB97M-V, Y⁺ is a mixture of spins (⟨S²⟩ is 0.51, against 0.00 for a pure singlet), and no energy is corrected for that.", "ωB97M-V": 10.75, "PBE0-D3(BJ)": 10.74, "r²SCAN-D4": 10.48, "B2GP-PLYP-D3(BJ)": 10.97}, {"member": "e⁻ + La(iPr-fmd) → La⁺ + iPr-fmd + 2 e⁻", "note": "The methods disagree on the spin of La(iPr-fmd): the triplet is lower in r²SCAN-D4, by up to 0.21 eV. The relaxed La(iPr-fmd) is taken as the singlet in every method. One determinant may give only part of the spin–orbit lowering of the free La⁺, so thresholds that produce it may be too high.", "ωB97M-V": 10.0, "PBE0-D3(BJ)": 9.76, "r²SCAN-D4": 9.46, "B2GP-PLYP-D3(BJ)": 10.32}], "agreement": {"margin": 0.05, "all methods": {"on_each_member's_sign": {"agree": 2, "disagree": 0}, "on_each_pair's_order": {"agree": 1, "disagree": 0}}, "PBE0-D3(BJ) against ωB97M-V": {"on_each_member's_sign": {"agree": 2, "disagree": 0}, "on_each_pair's_order": {"agree": 1, "disagree": 0}, "mean_difference": -0.125, "mean_absolute_difference_as_percent_of_the_mean_size": 1.2, "mean_absolute_difference_in_changes_between_members_as_percent_of_their_mean_size": 30.7}, "r²SCAN-D4 against ωB97M-V": {"on_each_member's_sign": {"agree": 2, "disagree": 0}, "on_each_pair's_order": {"agree": 1, "disagree": 0}, "mean_difference": -0.405, "mean_absolute_difference_as_percent_of_the_mean_size": 3.9, "mean_absolute_difference_in_changes_between_members_as_percent_of_their_mean_size": 36.0}, "B2GP-PLYP-D3(BJ) against ωB97M-V": {"on_each_member's_sign": {"agree": 2, "disagree": 0}, "on_each_pair's_order": {"agree": 1, "disagree": 0}, "mean_difference": 0.27, "mean_absolute_difference_as_percent_of_the_mean_size": 2.6, "mean_absolute_difference_in_changes_between_members_as_percent_of_their_mean_size": 13.3}}}]}